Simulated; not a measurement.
{"formula": "KGdMnSe3", "space_group": "Cmcm", "property": "refractive index and optical absorption", "method": {"name": "r²SCAN+rVV10 by independent particles, moved to HSE06's gap, without excitons, local fields, phonons or spin–orbit coupling", "program": "dft", "known_error": "We have no test on magnets, and in our tests on 54 other crystals with direct gaps over 1.2 eV, it missed the refractive index measured below the gap by 3% on average."}, "notes": ["The onsets share the error of HSE06's gap. In our tests on 44 magnetic insulators of 3d metals, HSE06 missed the measured gap, mostly an edge of absorption, by 0.7 eV on average, and was usually too wide.", "The remaining notes are on the crystal's structure and ground state.", "Without a U, the gap in r²SCAN+rVV10 of a compound with moments on an open d shell can be several times too narrow.", "r²SCAN+rVV10 can choose the wrong magnetic order, or give one to a crystal that really has none."], "caution": "The crystal's structure or ground state is in some doubt; see the notes after the results.", "values": {"refractive_index_at_long_wavelengths": 2.3, "electronic_permittivity": 5.31, "refractive_index_at_589_nm": 2.46, "refractive_index_at_589_nm_by_polarisation": {"along a": 2.52, "along b": 2.29, "along c": 2.55}, "birefringence_at_long_wavelengths": 0.183, "birefringence_at_589_nm": 0.259, "abbe_number": 10, "onset_of_direct_absorption_at_1_per_μm_eV": 3.12, "onset_above_band_gap_eV": 0.27, "onset_of_direct_absorption_at_10_per_μm_eV": 3.31, "direct_absorption_at_589_nm_per_μm": 0, "efficiency_of_an_ideal_solar_cell_0.5_μm_thick_by_direct_absorption_percent": 3.3}, "structure": {"cell": {"a": 4.177, "b": 14.373, "c": 11.067}, "sites": [["K", "4c", 0, 0.255, 0.25], ["Gd", "4a", 0, 0, 0], ["Mn", "4c", 0, 0.5366, 0.25], ["Se", "4c", 0, 0.9343, 0.25], ["Se", "8f", 0, 0.3694, 0.5627]], "relaxed_in": "r²SCAN+rVV10", "starting_structure": "a calculated one from the Open Quantum Materials Database"}, "ground_state": {"method": "r²SCAN+rVV10", "program": "dft", "energy_above_hull_meV_per_atom": 23, "magnetic_order": "antiferromagnetic"}, "notes_on_the_results": {"notes": ["Every transition is moved up by 0.93 eV, which makes the least direct gap 2.96 eV, as in HSE06. The band gap in HSE06 is 2.84 eV, and without phonons nothing is absorbed between the two.", "The transition across r²SCAN+rVV10's least direct gap is forbidden or nearly so: its Kane energy 2|p|²/m is under 0.01 eV. The first transition at that point whose mean Kane energy is 1 eV or more lies 1.82 eV higher.", "Some polarisation reaches 1 per μm at 3.10 eV, and at 3.21 eV all of them do, a spread of 0.11 eV. By axis, it is first reached at 3.14 eV along a, 3.20 eV along b and 3.10 eV along c.", "Up to 10 eV, the mean ε₂, smoothed by 0.1 eV, has 5 peaks, of which the lowest in energy and the most prominent are 4.2 at 3.6 eV, 5.3 at 4.4 eV, 5.4 at 5.4 eV and 6.3 at 8.5 eV.", "Sunlight (AM1.5G) offers 2.8 mA/cm² above the band gap of 2.84 eV, of which a film 500 nm thick on a mirror, with no reflection at its front, absorbs 1.4 by direct transitions. With only the radiative loss of a perfect absorber with that gap, a film's efficiency would be 3.3%.", "In a magnet one shift for all transitions is crude, and those within an ion's own shell, which colour many such crystals, are missing. Its magnetic order, with its orbitals, has less symmetry than the given structure, and so adds to any difference between polarisations. Domains, or warmth, would average that part out. r²SCAN+rVV10 misplaces the f levels of Gd, so the transitions from or to them are unreliable.", "The remaining notes are on the crystal's structure and ground state.", "In its magnetic order, a distortion shifts atoms by up to 0.01 Å, which is averaged out in the structure that is given."]}, "run_times": {"this_property": ["HSE06 single point with band energies (24 atoms, 12 k-points, bands at 7 k-points, spin-polarised): 2.0 min on 32 vCPUs (Intel Xeon).", "r²SCAN+rVV10 single point with independent-particle optics (24 atoms, 60 k-points, 366 bands, k·p interpolation between the k-points, spin-polarised): 6.2 min on 16 vCPUs (AMD EPYC).", "r²SCAN+rVV10 single point with independent-particle optics (24 atoms, 60 k-points, 1 k-point for the optics, 112 empty bands, spin-polarised): 3.9 min on 16 vCPUs (Intel Xeon).", "Together these used 3.7 vCPU-hours."]}}